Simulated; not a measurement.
{"formula": "RhAgZn4", "space_group": "C2/m", "property": "Bader charges", "method": {"name": "r²SCAN, with Bader's analysis of the density", "program": "our DFT code", "known_error": "In our tests on over 100 crystals, our DFT code's and VASP's mean charges of an element differed by 0.01 e in the median, and by about 0.3 e at most, in perchlorates, where our DFT code's match a calculation with all the electrons."}, "notes": ["A Bader charge is not an oxidation state: in a salt it's usually smaller, and in an alloy it also counts how the atoms share the space.", "Our own script averages the atoms' charges, and gives any maximum of the density on a bond between two like atoms of a non-metal or metalloid to those atoms.", "Electrons between the atoms, as in an electride, count as an atom's unless the density has a maximum there."], "values": {"mean_charges_e": {"Rh": -0.68, "Ag": -0.31, "Zn": 0.25}, "mean_basin_volumes_Å3": {"Rh": 17.3, "Ag": 17.4, "Zn": 12.7}}, "structure": {"cell": {"a": 9.327, "b": 2.92, "c": 6.735, "beta": 111.1}, "sites": [["Rh", "2a", 0, 0, 0], ["Ag", "2c", 0, 0, 0.5], ["Zn", "4i", 0.3316, 0, 0.6811], ["Zn", "4i", 0.3352, 0, 0.1542]], "relaxed_in": "r²SCAN", "starting_structure": "a calculated one from the Alexandria database"}, "ground_state": {"method": "r²SCAN", "program": "our DFT code", "energy_above_hull_meV_per_atom": 82, "magnetic_order": "none"}, "run_times": {"this_property": ["Our DFT code, r²SCAN single point with Bader charges (6 atoms, 1,152 k-points): 63 s on 4 vCPUs (Intel Xeon)."]}}